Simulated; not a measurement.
{"formula": "Cu3Si", "space_group": "Pmmn", "property": "Bader charges", "method": {"name": "r²SCAN, with Bader's analysis of the density", "program": "our DFT code", "known_error": "In our tests on over 100 crystals, our DFT code's and VASP's mean charges of an element differed by 0.01 e in the median, and by about 0.3 e at most, in perchlorates, where our DFT code's match a calculation with all the electrons."}, "notes": ["A Bader charge is not an oxidation state: in a salt it's usually smaller, and in an alloy it also counts how the atoms share the space.", "Our own script averages the atoms' charges, and gives any maximum of the density on a bond between two like atoms of a non-metal or metalloid to those atoms.", "Electrons between the atoms, as in an electride, count as an atom's unless the density has a maximum there."], "structure": {"origin_choice": 2, "cell": {"a": 4.083, "b": 5.134, "c": 4.44}, "sites": [["Cu", "2a", 0.25, 0.25, 0.1528], ["Cu", "4e", 0.25, 0.0008, 0.666], ["Si", "2b", 0.25, 0.75, 0.1816]], "relaxed_in": "r²SCAN", "starting_structure": "a calculated one from the Alexandria database"}, "values": {"mean_charges_e": {"Cu": -0.01, "Si": 0.03}, "mean_basin_volumes_Å3": {"Cu": 11.1, "Si": 13.3}}, "ground_state": {"method": "r²SCAN", "program": "our DFT code", "energy_above_hull_meV_per_atom": 12, "magnetic_order": "none"}, "run_times": {"this_property": ["Our DFT code, r²SCAN single point with Bader charges (8 atoms, 896 k-points): 25 s on 4 vCPUs (AMD EPYC)."]}}